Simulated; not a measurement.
{"formula": "KTaO3", "space_group": "Pm-3m", "property": "relaxed structure and ground state", "method": {"name": "vdW-DF2", "program": "VASP 6.6.1", "in_general": "The crystal is relaxed with density functional theory in VASP, a plane-wave PAW code, using vdW-DF2, a nonlocal van der Waals functional, with spin. DFT starts from a learned potential's guess (PET-MAD or PET-OMat) where that lies near the starting structure, and from the starting structure too where the guess goes far. A few collinear magnetic orders are tried wherever a moment survives, and the relaxation keeps the starting symmetry unless such an order lowers it. All this is at 0 K, for perfectly ordered crystals, without zero-point energy, spin–orbit coupling or a Hubbard U. VASP gives the energies, forces and stresses, and our own optimiser moves the atoms and the cell, with the stress corrected for the finite cutoff."}, "values": {"volume_Å3_per_atom": 13.53, "density_g_per_cm3": 6.58, "formation_energy_eV_per_atom": -3.029, "band_gap_eV": 2.15, "least_direct_gap_eV": 2.78, "magnetic_order": "none"}, "structure": {"cell": {"a": 4.074}, "sites": [["K", "1a", 0, 0, 0], ["Ta", "1b", 0.5, 0.5, 0.5], ["O", "3c", 0, 0.5, 0.5]], "relaxed_in": "vdW-DF2", "starting_structure": "a measured one from the Crystallography Open Database", "before_relaxation": {"space_group": "Pm-3m", "cell": {"a": 3.988}, "sites": [["K", "1a", 0, 0, 0], ["Ta", "1b", 0.5, 0.5, 0.5], ["O", "3c", 0, 0.5, 0.5]]}}, "measured": ["Measured at 298 K: a = 3.988 Å (Zhurova et al., Acta Crystallographica B, 2000; COD 2102087). The relaxed volume is 6.6% larger."], "notes_on_the_results": {"notes": ["Relaxed KTaO₃: space group Pm-3m, 5 atoms in the primitive cell, 13.53 Å³ per atom, 6.58 g/cm³", "Neighbours: K has 12 O at 2.88 Å [KO₁₂ cuboctahedron]. Ta has 6 O at 2.04 Å [TaO₆ octahedron]. O has 2 Ta at 2.04 Å (180° apart) and 4 K at 2.88 Å. The shortest K–Ta distance is 3.53 Å.", "Formation energy: −3.029 eV per atom, from bcc K (space group Im-3m), bcc Ta (space group Im-3m) and O₂ molecules.", "Magnetism: no moments survive from a start with parallel spins.", "Band gap (vdW-DF2): 2.15 eV, indirect, from R to Γ. The least direct gap is 2.78 eV, at Γ."]}, "run_times": {"this_calculation": ["VASP, vdW-DF2 single point, 2 runs (5 atoms): 18 s (250 k-points) and 20 s (5×5×5 k-mesh, spin-polarised, light settings) on 16 vCPUs (AMD EPYC).", "The learned potential PET-OMat, finite-difference Hessian to precondition DFT's relaxation (5 atoms): 8 s on 4 vCPUs (AMD EPYC).", "VASP, vdW-DF2 relaxation (5 atoms, 5×5×5 k-mesh, 3 steps): 32 s on 16 vCPUs (Intel Xeon).", "VASP, vdW-DF2 single point with band energies (5 atoms, 128 k-points, bands at 52 k-points): 24 s on 16 vCPUs (AMD EPYC).", "Together these used 26 vCPU-minutes."]}}